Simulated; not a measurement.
{"formula": "C4H16Br6N2Sn", "space_group": "Pnnm", "property": "effective masses", "method": {"name": "r²SCAN+rVV10 without spin–orbit coupling or phonons, as the bare bands' conductivity masses, averaged over each edge's carriers at 300 K", "program": "The DFT code and BoltzTraP2 26.3.1", "known_error": "We have no test on crystals of molecules, whose masses depend strongly on the functional, and whose real carriers often hop as small polarons."}, "notes": ["A carrier's mass is the harmonic mean over directions.", "The distance to the next band is the least at one k-point, among the states within 0.1 eV of the edge.", "Spin–orbit coupling on its heavy atoms can change the masses markedly.", "Values are capped at 50 mₑ. A heavier mass is only rough, and the interpolation's noise can make it far too light.", "The remaining notes are on the crystal's structure and ground state.", "In a crystal of molecules, the gap in r²SCAN+rVV10 was typically 35 to 45% narrower than by G₀W₀ in our tests."], "structure": {"cell": {"a": 7.461, "b": 14.633, "c": 7.469}, "sites": [["N", "4g", 0.3188, 0.3668, 0], ["H", "4g", 0.0628, 0.4266, 0], ["H", "4g", 0.445, 0.7105, 0], ["H", "8h", 0.0806, 0.3213, 0.1195], ["H", "8h", 0.1417, 0.9044, 0.3907], ["H", "8h", 0.1286, 0.7397, 0.3809], ["Sn", "2a", 0, 0, 0], ["C", "4g", 0.1207, 0.3585, 0], ["C", "4g", 0.4117, 0.2772, 0], ["Br", "4g", 0.1856, 0.848, 0], ["Br", "8h", 0.21, 0.0664, 0.2495]], "relaxed_in": "r²SCAN+rVV10", "starting_structure": "a calculated one from the Materials Project"}, "values": {"electron_mass_mₑ": 0.85, "electron_masses_by_direction_mₑ": {"along c": 0.52, "along b": 0.97, "along a": 1.8}, "electron_density_of_states_mass_mₑ": 0.88, "effective_density_of_conduction_states_at_300_K_per_cm3": 2.1e+19, "conduction_bottom_at": "Γ", "distance_to_the_next_conduction_band_eV": 0.15, "hole_mass_mₑ": 1.8, "hole_masses_by_direction_mₑ": {"along c": 0.61, "along a": 28, "along b": "over 50"}, "hole_density_of_states_mass_mₑ": 4.4, "effective_density_of_valence_states_at_300_K_per_cm3": 2.3e+20, "valence_top_at": "Γ", "distance_to_the_next_valence_band_eV": 0.0}, "ground_state": {"method": "r²SCAN+rVV10", "program": "dft", "energy_above_hull_meV_per_atom": 61, "magnetic_order": "none"}, "notes_on_the_results": {"notes": ["Holes, whose edge lies at Γ: 0.61 mₑ along c, 28.5 along a and 55 along b, with a harmonic mean of 1.77. Their density-of-states mass, with all bands and valleys, is 4.42 mₑ. At the edge's own wavevector, the next band lies 0.03 eV lower. Among the states within 0.1 eV of the edge, that vertical distance falls to zero."]}, "run_times": {"this_property": ["r²SCAN+rVV10 single point with band energies, 6 runs (58 atoms, 18 k-points): from 10 s (bands at 26 k-points) to 75 s (bands at 320 k-points) on 16 vCPUs, summing to 4.3 min.", "BoltzTraP2, band interpolation and Boltzmann transport (58 atoms, 10 bands, 380 irreducible k-points): 6 s on 4 vCPUs (AMD EPYC).", "Together these used 69 vCPU-minutes."]}}